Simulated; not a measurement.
{"formula": "Zr2Pt2GaSb", "space_group": "I-42d", "property": "band gap under pressure", "method": {"name": "r²SCAN, from cells of slightly less and more volume with the shape and atoms relaxed, at 0 K", "program": "dft", "known_error": "In our tests of r²SCAN on nine mostly stiff crystals without moments, the gap's dE/d ln V was on average 1.0 eV from the measured one and its dE/dP 7 meV per GPa, though a soft crystal's error per GPa can be many times that."}, "notes": ["The slopes leave out spin–orbit coupling, which can change them.", "The remaining notes are on the crystal's structure and ground state.", "In an intermetallic compound, boride, carbide or silicide of a transition metal, the gap in r²SCAN can be too wide as well as too narrow.", "With spin–orbit coupling a gap in r²SCAN is usually too narrow, so it needn't be nearer the real one than the gap without."], "values": {"gap_slope_with_pressure_meV_per_GPa": 11.7, "gap_slope_with_log_volume_eV": -1.71, "least_direct_gap_slope_with_log_volume_eV": -1.71, "hydrostatic_bulk_modulus_GPa": 146}, "structure": {"cell": {"a": 6.292, "c": 12.567}, "sites": [["Zr", "8c", 0, 0, 0.2446], ["Pt", "8d", 0.2443, 0.25, 0.125], ["Ga", "4a", 0, 0, 0], ["Sb", "4b", 0, 0, 0.5]], "relaxed_in": "r²SCAN", "starting_structure": "a calculated one from the Open Quantum Materials Database"}, "ground_state": {"method": "r²SCAN", "program": "dft", "energy_above_hull_meV_per_atom": 0, "band_gap_eV": 1.21, "band_gap_with_spin_orbit_eV": 1.08, "magnetic_order": "none"}, "notes_on_the_results": {"notes": ["With 2% less and more volume (steps of 0.02 in ln V), and the shape and atoms relaxed, the pressure changes by +3.06 and −2.79 GPa, which is a bulk modulus of 146 GPa. Each 1% of volume changes a by 0.33% and c by 0.34%.", "The r²SCAN gap changes by +34 meV when squeezed and by −34 meV when stretched, so dE/d ln V is −1.71 eV and dE/dP is 11.7 meV per GPa.", "The gap stays direct, so the least direct gap has nearly the same slope."]}, "run_times": {"this_property": ["r²SCAN relaxation in a fixed cell, 5 runs (12 atoms, 147 k-points): from 9 s (1 step) to 17 s (4 steps) on 16 vCPUs (AMD EPYC), summing to 70 s.", "r²SCAN single point with band energies, 3 runs (12 atoms, 36 k-points, bands at 31 k-points): 21 to 28 s each on 4 vCPUs (AMD EPYC), summing to 72 s.", "Together these used 23 vCPU-minutes."]}}